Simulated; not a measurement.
{"formula": "Cs2Pa2S5", "space_group": "Cmce", "property": "magnetic ground state among collinear orders", "method": {"name": "r²SCAN+rVV10", "program": "dft", "known_error": "On compounds of Ce, Yb and the actinides in our tests, it told rightly whether a magnet has a net moment or is an antiferromagnet in 29 of 41, and gave moments to 30 of 43 that have no magnetic order. Its competing phases and elements may have used any of our builds. Put on one zero, their energies agreed within 0.13 meV per atom in nine of ten, but about one magnetic run in fifty ended in another state."}, "notes": ["The moments are spins alone, and a site's is that within a sphere whose radius is about 0.4 of its atom's shortest bond.", "A label such as S1 counts that element's sites, in the structure's order.", "The values with spin–orbit coupling rest on a further run, with no atom moved and the spins started along c. All the others leave it out.", "Few compounds of Pa have been made, so a missing competing phase is likelier than usual.", "A partly filled 5f shell has several states in r²SCAN, and a calculation can end in one that is up to 0.1 eV per atom above the lowest, with another gap and another ranking of the magnetic orders.", "The moments on protactinium are the spins alone, without the orbital moment, which opposes the spin and is usually as large or larger. The real moments on protactinium, and their order, may be quite different, or they may vanish.", "r²SCAN puts the filled 5f levels of protactinium too high and the empty ones too low, so the real gap may be much wider than r²SCAN's.", "The ground state's two gaps alone don't show whether spin–orbit coupling has inverted the bands."], "caution": "Some of these results are doubtful; see the notes after them.", "structure": {"cell": {"a": 16.766, "b": 7.654, "c": 7.659}, "sites": [["Cs", "8d", 0.2099, 0, 0], ["Pa", "8f", 0, 0.1602, 0.3397], ["S", "4a", 0, 0, 0], ["S", "16g", 0.1029, 0.1453, 0.6451]], "relaxed_in": "r²SCAN+rVV10", "starting_structure": "a calculated one from the Open Quantum Materials Database"}, "values": {"magnetic_order": "ferromagnetic", "kind_of_order_is_decided_in_this_method": false, "net_moment_μB_per_formula_unit": 2.0, "magnetisation_T": 0.095, "site_moments_μB": {"Pa": 0.8, "S1": -0.03}, "with_spin_orbit": {"sizes_of_spin_moments_μB": {"Pa": 0.71}, "net_spin_moment_μB_per_formula_unit": 1.84}, "without_it_on_the_same_k_points": {"sizes_of_spin_moments_μB": {"Pa": 0.8}, "net_spin_moment_μB_per_formula_unit": 2.0}}, "ground_state": {"method": "r²SCAN+rVV10", "program": "dft", "energy_above_hull_meV_per_atom": 0}, "notes_on_the_results": {"notes": ["By their coarse meshes of k-points, the list's energies can be several meV off.", "The magnetic order is undecided, since the lowest states are too close to rank with confidence. One of them has opposed spins and no net moment, and the values are for another. The pairs that S bridges at over 140° are Pa–S–Pa at 5.75 Å (180°).", "This is the lowest state found from 13 collinear starts. The list's distances and energies, per Pa, are from rougher runs with fewer k-points, on the structure relaxed from parallel spins. With the full k-points, and relaxed only where that promised a gain, the best other state lies within 0.1 meV per Pa of it. The list leaves out further states, from +39 up."]}}